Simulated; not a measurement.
{"material": "amorphous Sb₁₆Si₈Te₅₄.₇S₂₁.₃", "family": "chalcogenide glasses", "design": {"Ge": 0, "As": 0, "Sb": 16, "Si": 8, "Ga": 0, "chalcogens": {"Te": 72, "S": 28}}, "nominal_atomic_percent": {"Sb": 16, "Si": 8, "Te": 54.72, "S": 21.28}, "method": "One small cell of this glass, which a learned potential quenched from the melt. r²SCAN-D3 in the DFT code relaxed the atoms without spin, in a cell whose volume the potential had set, and HSE06 was run on the result. A gap lies between a cell's highest filled and lowest empty levels at Γ. The gap without tail states leaves about four orbitals per hundred atoms out of each band. The formation energy is from the elements' crystals, with no correction. The quench is many orders of magnitude faster than any real melt's, and the glass has no hydrogen or pores, so a deposited film may be denser or lighter. This composition may crystallise or unmix when it is really melted. In tests r²SCAN-D3 lowered the potential's resting cells by 20 to 75 meV/atom, so the potential's structures are approximate. No glass with Sb and without Ge was compared with measurements. In such selenides this potential has given Sb four Se at 2.72 Å, where measured Ge–Ga–Sb–Se glasses have three at 2.58 Å, so this network may be its artefact.", "check_against_measurements": "None of these values has been checked against measurements.", "atoms_in_the_cell": {"S": 17, "Sb": 14, "Si": 7, "Te": 45}, "shows_crystalline_order": false, "formation_energy_ev_per_atom": -0.13, "r2scan_gap_ev": 0.727, "r2scan_gap_without_tail_states_ev": 1.067, "hse06_gap_ev": 1.003, "hse06_gap_without_tail_states_ev": 1.382, "relaxation": {"converged": true, "steps": 34, "energy_change_ev": -3.25, "largest_force_left_ev_per_angstrom": 0.024}, "structure_from_the_learned_potential": {"cubic_cell_side_angstrom": 14.018, "positions_angstrom": {"S": [[12.84, 3.643, 6.016], [10.762, 1.506, 11.75], [10.529, 4.073, 9.323], [1.443, 4.342, 8.306], [11.857, 0.005, 0.664], [5.859, 1.646, 5.437], [4.124, 1.527, 8.618], [7.333, 1.047, 8.623], [12.603, 4.521, 11.888], [3.5, 13.637, 3.745], [11.132, 3.322, 0.813], [8.927, 4.409, 12.287], [1.572, 4.968, 4.755], [6.852, 12.737, 3.597], [5.807, 1.638, 11.777], [1.897, 1.737, 6.159], [5.214, 12.743, 6.762]], "Sb": [[7.808, 6.191, 3.235], [7.281, 10.618, 4.862], [1.681, 9.872, 9.193], [2.477, 6.53, 7.639], [3.012, 10.816, 1.489], [12.411, 5.642, 9.682], [12.106, 11.841, 9.471], [5.32, 4.034, 12.337], [10.088, 13.207, 2.231], [3.761, 7.397, 4.019], [2.642, 0.013, 12.882], [13.321, 4.679, 3.752], [2.781, 2.036, 3.868], [12.792, 0.463, 5.091]], "Si": [[5.641, 0.731, 7.362], [0.94, 3.643, 6.344], [10.733, 3.626, 11.376], [10.574, 1.473, 13.884], [5.348, 13.662, 4.802], [5.846, 2.145, 9.719], [9.373, 4.457, 0.355]], "Te": [[12.715, 9.543, 1.216], [2.897, 9.075, 13.26], [9.804, 6.773, 1.162], [1.112, 10.767, 4.949], [6.068, 11.596, 12.637], [11.207, 0.291, 7.975], [1.151, 8.574, 2.772], [5.921, 10.406, 9.158], [0.921, 12.317, 7.539], [10.26, 1.238, 4.151], [12.703, 11.917, 3.854], [1.674, 2.572, 13.918], [0.907, 13.896, 10.034], [0.07, 8.068, 7.555], [0.92, 12.37, 0.288], [13.313, 1.844, 8.987], [0.23, 1.581, 2.722], [6.836, 8.61, 11.044], [10.841, 7.73, 10.811], [9.489, 4.644, 4.903], [3.681, 9.438, 6.151], [12.44, 7.385, 4.429], [13.763, 10.062, 11.207], [10.39, 6.863, 6.293], [5.983, 4.663, 9.687], [3.947, 11.96, 10.718], [10.532, 10.64, 13.211], [8.195, 10.369, 0.757], [9.192, 11.938, 6.82], [2.542, 3.982, 11.692], [5.597, 9.078, 2.663], [4.942, 7.242, 13.808], [9.57, 11.754, 10.825], [4.903, 13.149, 0.593], [3.884, 5.342, 1.656], [11.203, 10.142, 7.35], [7.3, 3.854, 1.685], [12.832, 7.295, 13.633], [2.901, 7.367, 10.262], [6.121, 8.016, 7.078], [5.631, 5.66, 5.553], [8.282, 0.637, 0.47], [0.971, 6.02, 1.061], [8.595, 7.517, 9.144], [9.457, 9.762, 3.27]]}}, "structure_relaxed_by_dft": {"cubic_cell_side_angstrom": 14.018, "positions_angstrom": {"S": [[12.805, 3.368, 5.936], [10.111, 1.956, 11.636], [10.092, 4.397, 9.468], [1.336, 4.436, 8.119], [12.1, 0.213, 14.005], [5.74, 1.81, 5.297], [4.128, 1.759, 8.626], [7.338, 1.279, 8.422], [12.419, 4.79, 11.849], [3.459, 13.679, 3.578], [10.996, 3.233, 0.766], [8.931, 5.135, 12.663], [1.57, 4.783, 4.612], [6.788, 12.899, 3.612], [5.889, 1.491, 11.742], [1.924, 1.701, 6.091], [5.073, 12.999, 6.706]], "Sb": [[7.667, 6.15, 3.821], [6.876, 10.656, 4.723], [1.738, 9.545, 9.809], [2.395, 6.584, 7.451], [3.063, 10.685, 1.469], [12.242, 5.598, 9.4], [12.214, 11.944, 9.484], [5.194, 3.856, 12.44], [10.765, 13.143, 1.882], [3.651, 7.683, 4.235], [3.082, 13.537, 12.485], [13.353, 4.841, 3.434], [2.647, 2.042, 3.744], [12.876, 0.813, 5.23]], "Si": [[5.563, 0.977, 7.277], [0.897, 3.559, 6.244], [10.456, 4.06, 11.539], [10.456, 1.473, 13.673], [5.242, 13.812, 4.712], [5.914, 2.193, 9.747], [9.411, 4.656, 0.672]], "Te": [[12.548, 9.867, 1.243], [2.88, 8.988, 13.277], [10.454, 6.469, 2.058], [0.787, 11.307, 4.331], [6.402, 11.257, 12.533], [11.162, 0.272, 8.112], [0.837, 8.785, 2.918], [7.148, 10.278, 9.141], [1.001, 12.237, 8.123], [10.406, 1.055, 3.906], [12.185, 11.6, 4.908], [2.023, 1.834, 13.705], [0.569, 13.82, 10.35], [0.351, 8.544, 7.575], [1.1, 11.858, 13.638], [13.259, 1.881, 9.128], [0.106, 1.538, 2.674], [7.081, 8.312, 11.185], [11.202, 8.187, 10.04], [9.29, 4.436, 5.363], [3.798, 9.795, 6.157], [12.763, 7.4, 4.771], [13.449, 9.191, 11.494], [10.589, 6.528, 6.545], [6.178, 4.669, 9.937], [5.079, 12.002, 10.129], [10.372, 10.222, 12.938], [8.203, 9.544, 0.694], [9.01, 12.055, 6.672], [2.473, 3.699, 11.74], [5.577, 8.998, 2.591], [4.773, 6.941, 13.644], [9.776, 12.259, 11.173], [5.036, 12.697, 0.452], [3.627, 5.451, 1.71], [11.007, 10.271, 7.275], [7.245, 4.111, 1.883], [12.16, 7.462, 13.999], [3.133, 7.016, 10.086], [6.088, 8.315, 7.155], [5.416, 5.722, 5.514], [8.506, 0.225, 0.616], [0.882, 6.052, 1.136], [8.478, 7.404, 8.807], [9.261, 10.251, 3.175]]}}, "run_times": ["a learned potential's quench at 0.5 K/ps in LAMMPS, 4 melts to a run, 4 runs (399 to 400 atoms): 7,225 to 7,581 s each on 4 vCPUs (AMD EPYC).", "a learned potential's quench of 6 small cells in LAMMPS (78 atoms): 310 s on 4 vCPUs (AMD EPYC).", "r²SCAN-D3 relaxation, 6 runs (78 to 83 atoms): 140 to 491 s each on 16 vCPUs (AMD EPYC, Intel Xeon).", "r²SCAN-D3 single point, 6 runs (78 to 83 atoms): 10 to 14 s each on 16 vCPUs (AMD EPYC, Intel Xeon).", "HSE06 single point, 6 runs (78 to 83 atoms): 26 to 106 s each on 16 vCPUs (AMD EPYC)."]}